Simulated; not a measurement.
{"formula": "Sn2(PO4)Cl", "space_group": "Ama2", "property": "Pockels effect", "method": {"name": "r²SCAN perturbation theory for χ⁽²⁾, the Raman tensors, the Born charges and the vibrations at Γ, in a clamped cell at 0 K and at low optical frequency", "program": "The DFT code, with our own scripts for combining those by Veithen, Gonze and Ghosez's formula", "known_error": "In our tests on ten bulk crystals with gaps over 1.5 eV in r²SCAN, a main entry was typically 16% from the measured one and 0.6 to 1.3 times it, but three or four times off against films of AlN and GaN, and other entries were rougher."}, "notes": ["r is in Voigt's notation, with x, y and z along a, b and c. Symmetry gives the entries that aren't listed, and all change sign in the inverted crystal.", "Each largest value is over all polarisations of the light and directions of the field. The field's sense, which isn't given, is the one that makes r positive, and its parts' signs follow that.", "A field E changes the refractive index n by −n³rE/2.", "Where a cation has a lone pair, as Pb, Bi and Sn can, r²SCAN can greatly overstate the polar distortion, as it did in PbTiO₃ and Sn₂P₂S₆.", "The values leave out spin–orbit coupling.", "The remaining notes are on the crystal's structure and ground state.", "The gap in r²SCAN is typically 20 to 30% too narrow, by our tests."], "values": {"largest_r_pm_per_V": 5.24, "largest_n3r_pm_per_V": 47.9, "largest_n3r_over_the_permittivity_along_the_field_pm_per_V": 3.72, "of_the_largest_r": {"light_polarised": "along b", "field": "along c", "electrons_part_pm_per_V": -0.11, "ions_part_pm_per_V": 5.35, "clamped_permittivity_along_the_field": 12.9, "vibrations_that_give_most": [{"frequency_cm-1": 34, "part_pm_per_V": 3.7, "kinetic_energy": "78% on Sn and 14% on O"}, {"frequency_cm-1": 125, "part_pm_per_V": 1.44, "kinetic_energy": "87% on Cl"}, {"frequency_cm-1": 161, "part_pm_per_V": -0.94, "kinetic_energy": "84% on Sn and 13% on O"}]}, "r_pm_per_V": {"r23": -5.24, "r13": -2.07, "r51": 1.61, "r33": -0.78, "r42": -0.06}, "electrons_parts_pm_per_V": {"r23": 0.11, "r13": 0.27, "r51": 0.27, "r33": 0.37, "r42": 0.12}, "ions_parts_pm_per_V": {"r23": -5.35, "r13": -2.34, "r51": 1.34, "r33": -1.15, "r42": -0.18}, "refractive_indices_for_light_polarised": {"along a": 1.989, "along b": 2.09, "along c": 1.992}}, "structure": {"cell": {"a": 13.34, "b": 8.904, "c": 4.81}, "sites": [["Sn", "8c", 0.111, 0.1964, 0], ["P", "4b", 0.25, 0.3658, 0.4838], ["O", "4b", 0.25, 0.0404, 0.977], ["O", "4b", 0.25, 0.3133, 0.1748], ["O", "8c", 0.1546, 0.3076, 0.6228], ["Cl", "4a", 0, 0, 0.5882]], "relaxed_in": "r²SCAN", "starting_structure": "a calculated one from the Materials Project"}, "ground_state": {"method": "r²SCAN", "program": "dft", "energy_above_hull_meV_per_atom": 0, "magnetic_order": "none"}, "notes_on_the_results": {"notes": ["The electrons' response keeps r²SCAN's own gap, which is about 3.0 eV on its k-mesh, though a mesh can miss the band edges. The cell is clamped, as above its acoustic resonances, so the part that a piezoelectric strain adds is left out.", "An assumed error of 0.06 eV/Å² in the force constants could change the largest r by about 1.05 pm/V.", "The product n³r is largest for about the same light and field as r.", "The ratio of n³r to the clamped permittivity along the field is largest for about the same light and field as r."]}, "run_times": {"this_property": ["r²SCAN DFPT Raman tensors and χ⁽²⁾ with their ground state (16 atoms, 12 k-points, 72-point k-mesh for the density and further k-points of its own for the field's response): 79 s on 16 vCPUs (AMD EPYC).", "r²SCAN DFPT Γ-point phonons, permittivity and Born charges with their ground state (16 atoms, 30 k-points, further k-points of its own for the field's response): 40 s on 16 vCPUs (AMD EPYC).", "r²SCAN DFPT Γ-point phonons with their ground state (16 atoms, 120 k-points): 64 s on 16 vCPUs (AMD EPYC).", "Together these used 49 vCPU-minutes."]}}